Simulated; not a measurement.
{"formula": "TiAgAuIn", "space_group": "I-4m2", "property": "electric field gradients and quadrupole couplings", "method": {"name": "r²SCAN", "program": "dft", "known_error": "These runs use the DFT code's usual PAW data, as the ground state did."}, "notes": ["The gradients are for atoms at rest. Vzz is the tensor's principal value of largest size. A coupling is the size of eQVzz/h, for the isotope's tabulated quadrupole moment Q (Stone, IAEA, INDC(NDS)-0833, 2021).", "Spin–orbit coupling is left out, which can move the gradients at and beside Au and In. In our tests it moved some heavy elements' by next to nothing, and Bi's in Bi₂Se₃ by over half.", "The gradients are those of the magnetic state, whose order, uneven filling of the orbitals or slight distortion can give a site a gradient or an asymmetry that the structure's symmetry forbids. Where it makes a site's atoms differ, the largest is given. An NQR line leaves out the hyperfine field of that order, which would split it."], "caution": "Some of these results are doubtful; see the notes after them.", "values": {"sites": {"Ti": {"Vzz_1e21_V_per_m2": 0.35, "asymmetry": 0.0, "isotope": "49Ti", "quadrupole_coupling_size_MHz": 2.07, "highest_NQR_line_MHz": 0.444}, "Ag": {"Vzz_1e21_V_per_m2": 0.3, "asymmetry": 0.0}, "Au": {"Vzz_1e21_V_per_m2": -1.5, "asymmetry": 0.0, "Vzz_axis": "along c", "isotope": "197Au", "quadrupole_coupling_size_MHz": 19.9, "highest_NQR_line_MHz": 9.94}, "In": {"Vzz_1e21_V_per_m2": 3.96, "asymmetry": 0.0, "isotope": "115In", "quadrupole_coupling_size_MHz": 73.9, "highest_NQR_line_MHz": 12.3}}}, "structure": {"cell": {"a": 4.569, "c": 6.923}, "sites": [["Ti", "2a", 0, 0, 0], ["Ag", "2c", 0, 0.5, 0.25], ["Au", "2d", 0, 0.5, 0.75], ["In", "2b", 0, 0, 0.5]], "relaxed_in": "r²SCAN", "starting_structure": "a calculated one from the Open Quantum Materials Database"}, "ground_state": {"method": "r²SCAN", "program": "dft", "energy_above_hull_meV_per_atom": 93, "magnetic_order": "antiferromagnetic"}, "notes_on_the_results": {"notes": ["By Löwdin's projections in the DFT code, Au's d orbitals hold 9.62 electrons, and dxy + dx²−y² − (dxz + dyz)/2 − dz² is +0.01, with z along the axis of Vzz. These counts move charge from anions to cations, so they compare only between sites with like neighbours, and to about 0.03 electron. A positive imbalance makes Vzz more positive, but uneven p orbitals, which aren't counted, often outweigh it.", "The gradient at Au is less sure than the known error says. Those of linear gold(I) were 11 to 38% too small, and those of square-planar gold(III) up to 1.9 mm/s off, most of all where the measured one is near zero.", "At Ti, Ag and In, a coarser mesh of k-points may change the gradient by up to a quarter, or by 0.04 × 10²¹ V/m² where it is small.", "The remaining notes are on the crystal's structure and ground state.", "The crystal's relaxation began in space group F-43m with 4 atoms in the primitive cell, and didn't keep that symmetry.", "Only some starts reach its moments, and DFT often gives such a metal moments that the real one lacks, so this one's may not be real."]}, "run_times": {"this_property": ["r²SCAN single point with electric field gradients (8 atoms, 2,592 k-points, spin-polarised): 1.7 min on 16 vCPUs (Intel Xeon).", "r²SCAN single point with electric field gradients on a coarser k-mesh as a check (8 atoms, 1,280 k-points, spin-polarised): 3.9 min on 4 vCPUs (Intel Xeon).", "r²SCAN single point (8 atoms, 640 k-points, spin-polarised): 75 s on 4 vCPUs (Intel Xeon).", "Together these used 48 vCPU-minutes."]}}